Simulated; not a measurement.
{"formula": "Sc4CON2", "space_group": "I4/mmm", "property": "electric field gradients and quadrupole couplings", "method": {"name": "r²SCAN", "program": "dft", "known_error": "In our tests on 74 crystals, 83 quadrupole couplings of various elements lay typically 10% from the measured ones, and within 25% four times in five, though small ones can be far off."}, "notes": ["The gradients are for atoms at rest. Vzz is the tensor's principal value of largest size. A coupling is the size of eQVzz/h, for the isotope's tabulated quadrupole moment Q (Stone, IAEA, INDC(NDS)-0833, 2021). A site's number counts its element's sites in the structure's order."], "caution": "Some of these results are doubtful; see the notes after them.", "values": {"sites": {"Sc1": {"Vzz_1e21_V_per_m2": 6.1, "asymmetry": 0.82, "Vzz_axis": "at right angles to c (towards a neighbouring O)", "isotope": "45Sc", "quadrupole_coupling_size_MHz": 32.5, "highest_NQR_line_MHz": 6.45}, "Sc2": {"Vzz_1e21_V_per_m2": 1.08, "asymmetry": 0.0, "Vzz_axis": "along c (along its bonds to C and O)", "isotope": "45Sc", "quadrupole_coupling_size_MHz": 5.75, "highest_NQR_line_MHz": 1.23}, "C": {"Vzz_1e21_V_per_m2": -0.6, "asymmetry": 0.0}, "O": {"Vzz_1e21_V_per_m2": 0.4, "asymmetry": 0.0, "isotope": "17O", "quadrupole_coupling_size_MHz": 0.246, "highest_NQR_line_MHz": 0.074}, "N": {"Vzz_1e21_V_per_m2": 0.19, "asymmetry": 0.0, "isotope": "14N", "quadrupole_coupling_size_MHz": 0.093, "highest_NQR_line_MHz": 0.07}}}, "structure": {"cell": {"a": 4.522, "c": 9.09}, "sites": [["Sc", "4c", 0, 0.5, 0], ["Sc", "4e", 0, 0, 0.2452], ["C", "2a", 0, 0, 0], ["O", "2b", 0, 0, 0.5], ["N", "4d", 0, 0.5, 0.25]], "relaxed_in": "r²SCAN", "starting_structure": "a calculated one from the Alexandria database"}, "ground_state": {"method": "r²SCAN", "program": "dft", "energy_above_hull_meV_per_atom": 5, "magnetic_order": "none"}, "notes_on_the_results": {"notes": ["At C, O and N, a coarser mesh of k-points may change the gradient by up to a quarter, or by 0.04 × 10²¹ V/m² where it is small.", "Where the asymmetry is near 1, Vzz's sign and axis say little.", "The remaining notes are on the crystal's structure and ground state.", "The ground state's bands, in r²SCAN, touch or overlap only slightly, and that functional can close a real gap."]}, "run_times": {"this_property": ["r²SCAN single point with electric field gradients (8 atoms, 4,500 k-points): 9 s on 16 vCPUs (AMD EPYC).", "r²SCAN single point with electric field gradients (8 atoms, 2,025 k-points): 17 s on 4 vCPUs (AMD EPYC).", "Together these used 3.5 vCPU-minutes."]}}